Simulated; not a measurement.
{"material": "amorphous Ca₂La₂O₅ on Si", "family": "amorphous insulators on silicon, germanium and other cubic channels", "design": {"channel": "Si", "host": "La", "guest": "Ca", "share": 0.5, "nitrogen": 0}, "what": "one cell of amorphous Ca₂La₂O₅", "formula": "Ca22La22O55", "method": "Quenched from the melt with the learned potential PET-MAD, which also gave the vibrations, and relaxed with its cell in r²SCAN (our DFT code). The gap with vibrations is from one snapshot, so its difference from the gap at rest is noisy. A gap is at Γ. It passes over one filled level for every 20 anions, and up to as many empty ones that are spread over fewer than ten atoms. The optical permittivity is from r²SCAN in VASP.", "check_against_measurements": {"summary": "This method failed its check, against internal photoemission from one group on 12 channels and photoemission from seven groups on silicon. Between channels, a change in the insulator's conduction edge over the channel's valence edge was 0.68 eV off (root mean square), where 0.5 was allowed and predicting no change gives 0.70. A change of insulator was 0.69 eV off for electrons, against 0.64, and 0.87 for holes, against 0.92. Without silica, both were about twice as far off as predicting no change. Against internal photoemission, the conduction edges of insulators other than silica lay 0.5 eV too low on silicon, on average, and 0.5 eV too high on germanium. Barriers for holes were 0.7 eV too high on average, and Al₂O₃'s and HfO₂'s on silicon 0.9 to 2.3 eV too high. Nine of the alloy channels weren't compared, SiGe among them. The channel's gap, which the barrier for electrons subtracts, is unchecked, as are the density, the permittivity and the bonds.", "properties": {}}, "caveats": ["By our own rule, a cell is partly crystallised if its cations' strongest Bragg peak is over half a perfect crystal's. Glassy ones have 0.15 to 0.4 of it, and some lie between.", "The hybrid's gaps of these glasses can miss those of real films by about 2 eV either way. Silica's is 9.9 eV against a measured 8.9 (Afanas'ev and Stesmans, 2000)."], "quench_ps": 13.8, "partly_crystallised": false, "density_g_cm3": 4.555, "optical_permittivity_zz": 3.697, "gap_ev": {"r2scan": 3.396, "hse06": 4.355, "dielectric_dependent_pbe0": 5.258, "dielectric_dependent_pbe0_with_vibrations": 5.172}, "cations": {"Ca": {"anions_around": 5.182, "median_bond_angstrom": 2.328}, "La": {"anions_around": 5.773, "median_bond_angstrom": 2.424}}, "largest_force_left_ev_angstrom": 0.044, "structure_from_learned_potential": {"lattice_angstrom": [[12.137, 0.0, 0.0], [0.0, 12.137, 0.0], [0.0, 0.0, 12.137]], "sites_fractional": [["O", 0.4201, 0.1455, 0.2439], ["La", 0.9246, 0.8017, 0.1389], ["O", 0.8748, 0.7395, 0.3125], ["O", 0.7143, 0.5825, 0.7631], ["Ca", 0.1334, 0.8675, 0.3427], ["La", 0.2335, 0.9918, 0.5692], ["O", 0.4558, 0.1228, 0.4855], ["Ca", 0.7147, 0.9303, 0.0312], ["O", 0.6707, 0.835, 0.8393], ["O", 0.8065, 0.1261, 0.9438], ["Ca", 0.7915, 0.3419, 0.3601], ["O", 0.7895, 0.1604, 0.328], ["La", 0.8319, 0.4884, 0.6335], ["O", 0.0438, 0.1672, 0.858], ["O", 0.9847, 0.5317, 0.5349], ["Ca", 0.2047, 0.0724, 0.1821], ["Ca", 0.0637, 0.3619, 0.5275], ["Ca", 0.7861, 0.9716, 0.3335], ["O", 0.3463, 0.0419, 0.7195], ["Ca", 0.4015, 0.9676, 0.341], ["O", 0.7332, 0.3654, 0.5316], ["O", 0.2112, 0.0479, 0.367], ["La", 0.7003, 0.7082, 0.3364], ["Ca", 0.3508, 0.2737, 0.1192], ["O", 0.4462, 0.6045, 0.3999], ["O", 0.5718, 0.0322, 0.9709], ["O", 0.9873, 0.3971, 0.0021], ["O", 0.5272, 0.8396, 0.6303], ["O", 0.9299, 0.3199, 0.6794], ["La", 0.6438, 0.4391, 0.1418], ["La", 0.7421, 0.6822, 0.941], ["O", 0.2462, 0.4042, 0.4858], ["Ca", 0.0001, 0.8003, 0.8323], ["O", 0.7575, 0.5268, 0.2879], ["O", 0.4974, 0.3942, 0.6309], ["O", 0.7401, 0.3045, 0.0714], ["La", 0.0857, 0.5575, 0.9897], ["O", 0.8573, 0.0615, 0.6532], ["O", 0.8387, 0.979, 0.1542], ["La", 0.017, 0.1437, 0.357], ["Ca", 0.579, 0.1635, 0.3333], ["Ca", 0.4489, 0.0293, 0.1048], ["Ca", 0.4131, 0.7339, 0.5341], ["O", 0.8971, 0.7548, 0.6734], ["O", 0.5029, 0.3418, 0.0275], ["O", 0.0766, 0.544, 0.1939], ["La", 0.2622, 0.5648, 0.3921], ["O", 0.6129, 0.0948, 0.7106], ["Ca", 0.3188, 0.4406, 0.6683], ["La", 0.2402, 0.1414, 0.8511], ["O", 0.5919, 0.3505, 0.3112], ["O", 0.727, 0.7615, 0.1163], ["O", 0.9789, 0.3513, 0.3571], ["La", 0.5749, 0.4648, 0.8013], ["O", 0.8759, 0.8985, 0.9328], ["O", 0.2769, 0.6255, 0.5988], ["O", 0.2548, 0.6555, 0.9971], ["La", 0.7048, 0.7495, 0.6491], ["Ca", 0.8329, 0.1641, 0.1461], ["O", 0.739, 0.8613, 0.4916], ["O", 0.6903, 0.6098, 0.5124], ["O", 0.6018, 0.5527, 0.9841], ["Ca", 0.9147, 0.9098, 0.5579], ["O", 0.0918, 0.9041, 0.1518], ["O", 0.1187, 0.6846, 0.4036], ["La", 0.2989, 0.223, 0.407], ["O", 0.3728, 0.8268, 0.884], ["Ca", 0.2902, 0.6839, 0.7994], ["La", 0.084, 0.6882, 0.6043], ["O", 0.9735, 0.9691, 0.3937], ["La", 0.9643, 0.5645, 0.3343], ["O", 0.1212, 0.1796, 0.5308], ["O", 0.3043, 0.1158, 0.0258], ["La", 0.4952, 0.9329, 0.8028], ["La", 0.8985, 0.297, 0.8859], ["O", 0.2461, 0.4144, 0.0527], ["Ca", 0.7484, 0.218, 0.6474], ["O", 0.215, 0.2583, 0.2522], ["La", 0.6247, 0.2117, 0.9397], ["O", 0.3129, 0.2759, 0.7521], ["O", 0.1097, 0.6502, 0.795], ["O", 0.0937, 0.8872, 0.6228], ["O", 0.3335, 0.9144, 0.1796], ["O", 0.7093, 0.3227, 0.8032], ["Ca", 0.0847, 0.3508, 0.1619], ["Ca", 0.0106, 0.1492, 0.6776], ["La", 0.3862, 0.5235, 0.0083], ["Ca", 0.593, 0.9818, 0.5308], ["O", 0.3074, 0.8594, 0.4609], ["Ca", 0.7733, 0.9976, 0.8024], ["La", 0.5694, 0.4627, 0.4669], ["O", 0.0204, 0.1608, 0.1589], ["O", 0.1245, 0.9325, 0.9054], ["O", 0.9364, 0.6809, 0.9854], ["La", 0.9956, 0.0316, 0.998], ["Ca", 0.4549, 0.195, 0.6601], ["O", 0.3931, 0.5316, 0.8219], ["La", 0.2444, 0.8431, 0.0273], ["O", 0.5921, 0.9728, 0.3377]]}, "structure_after_r2scan": {"lattice_angstrom": [[11.924, -0.117, 0.109], [-0.117, 12.37, 0.305], [0.109, 0.305, 11.916]], "sites_fractional": [["O", 0.4225, 0.1644, 0.2371], ["La", 0.9103, 0.805, 0.1511], ["O", 0.8497, 0.7283, 0.3217], ["O", 0.7217, 0.5746, 0.7679], ["Ca", 0.1321, 0.8744, 0.3357], ["La", 0.2311, 0.9942, 0.5697], ["O", 0.4293, 0.1197, 0.4886], ["Ca", 0.6978, 0.9125, 0.0285], ["O", 0.6586, 0.8256, 0.848], ["O", 0.8087, 0.109, 0.9364], ["Ca", 0.7807, 0.3348, 0.3543], ["O", 0.7795, 0.1483, 0.3401], ["La", 0.8174, 0.4735, 0.6329], ["O", 0.0437, 0.1756, 0.8719], ["O", 0.9863, 0.5391, 0.5335], ["Ca", 0.1914, 0.098, 0.1709], ["Ca", 0.0666, 0.3711, 0.5116], ["Ca", 0.7643, 0.9522, 0.354], ["O", 0.3499, 0.031, 0.7229], ["Ca", 0.3869, 0.9835, 0.3364], ["O", 0.7232, 0.3536, 0.5285], ["O", 0.2004, 0.0556, 0.3574], ["La", 0.6715, 0.6656, 0.2985], ["Ca", 0.3647, 0.3054, 0.1037], ["O", 0.4704, 0.6157, 0.3647], ["O", 0.5593, 0.0176, 0.9677], ["O", 0.0199, 0.4085, 0.9911], ["O", 0.4985, 0.8132, 0.6423], ["O", 0.9402, 0.3255, 0.6774], ["La", 0.6252, 0.4117, 0.1316], ["La", 0.7728, 0.6828, 0.9245], ["O", 0.2564, 0.4144, 0.4541], ["Ca", 0.0269, 0.8134, 0.8195], ["O", 0.7548, 0.5082, 0.2682], ["O", 0.4841, 0.3876, 0.6434], ["O", 0.7523, 0.2936, 0.0603], ["La", 0.1072, 0.5727, 0.9967], ["O", 0.8883, 0.0677, 0.6568], ["O", 0.8104, 0.965, 0.1632], ["La", 0.9936, 0.131, 0.3698], ["Ca", 0.5716, 0.1599, 0.3486], ["Ca", 0.4394, 0.0586, 0.0964], ["Ca", 0.4094, 0.7267, 0.4994], ["O", 0.8652, 0.7878, 0.7208], ["O", 0.5218, 0.3208, 0.9788], ["O", 0.0954, 0.5194, 0.204], ["La", 0.277, 0.5516, 0.2808], ["O", 0.6101, 0.0929, 0.714], ["Ca", 0.3058, 0.432, 0.643], ["La", 0.234, 0.1316, 0.8499], ["O", 0.5858, 0.3395, 0.3226], ["O", 0.7088, 0.7448, 0.1116], ["O", 0.9675, 0.3528, 0.3563], ["La", 0.5659, 0.4552, 0.8239], ["O", 0.8759, 0.8826, 0.9428], ["O", 0.2925, 0.6204, 0.6068], ["O", 0.2636, 0.6628, 0.1029], ["La", 0.6882, 0.7385, 0.6456], ["Ca", 0.8106, 0.1449, 0.1519], ["O", 0.729, 0.8959, 0.5407], ["O", 0.6816, 0.5953, 0.5142], ["O", 0.6233, 0.5505, 0.99], ["Ca", 0.9175, 0.9094, 0.5742], ["O", 0.0796, 0.9114, 0.1491], ["O", 0.1245, 0.6853, 0.3795], ["La", 0.2885, 0.2368, 0.3907], ["O", 0.3842, 0.7955, 0.9191], ["Ca", 0.3226, 0.6905, 0.7751], ["La", 0.1166, 0.6804, 0.5763], ["O", 0.9656, 0.9529, 0.3961], ["La", 0.9629, 0.5678, 0.3355], ["O", 0.1129, 0.1892, 0.5113], ["O", 0.3028, 0.1512, 0.0186], ["La", 0.4916, 0.9206, 0.8127], ["La", 0.9047, 0.3039, 0.8963], ["O", 0.4137, 0.4791, 0.1525], ["Ca", 0.7608, 0.2067, 0.643], ["O", 0.2133, 0.2805, 0.2218], ["La", 0.6374, 0.1887, 0.909], ["O", 0.2665, 0.2584, 0.7056], ["O", 0.1408, 0.6703, 0.8172], ["O", 0.0987, 0.8652, 0.6282], ["O", 0.3216, 0.9382, 0.1701], ["O", 0.7236, 0.3237, 0.7887], ["Ca", 0.0474, 0.344, 0.175], ["Ca", 0.0321, 0.1748, 0.6826], ["La", 0.4478, 0.6325, 0.0265], ["Ca", 0.5624, 0.9747, 0.5475], ["O", 0.2977, 0.8657, 0.462], ["Ca", 0.7882, 0.9644, 0.7869], ["La", 0.5561, 0.4543, 0.4682], ["O", 0.9998, 0.158, 0.1624], ["O", 0.1354, 0.9527, 0.9022], ["O", 0.9583, 0.6803, 0.0093], ["La", 0.9827, 0.0295, 0.9982], ["Ca", 0.4441, 0.1938, 0.6563], ["O", 0.4049, 0.554, 0.8636], ["La", 0.2326, 0.8437, 0.0411], ["O", 0.5737, 0.9723, 0.3574]]}, "run_times": ["r²SCAN and HSE06 on the channel's crystal in our DFT code (8 atoms): 26 s on 16 vCPUs (Intel Xeon).", "melt, quench and vibrations of the glass with PET-MAD, 6 runs (99 atoms): 1,906 to 2,664 s each on 4 vCPUs (AMD EPYC).", "r²SCAN relaxation of the glass in our DFT code, 6 runs (99 atoms): 201 to 595 s each on 16 vCPUs (AMD EPYC).", "levels of the glass in our DFT code, once with HSE06 and twice with dielectric-dependent PBE0, 6 runs (99 atoms): 333 to 953 s each on 16 vCPUs (AMD EPYC, Intel Xeon).", "melt and quench of the insulator on the channel with PET-MAD, 10 runs (212 atoms): 420 to 1,772 s each on 16 vCPUs (AMD EPYC, Intel Xeon).", "r²SCAN relaxation of the stack in our DFT code, 10 runs (212 atoms): 165 to 870 s each on 16 vCPUs (AMD EPYC, Intel Xeon)."]}